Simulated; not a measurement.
{"material": "Pnma GeSe(001) on P-4m2 Si₃Ge(112) [diamond structure (110)]", "family": "junctions of semiconductors and insulators", "design": {"substrate": "Si3Ge", "film": "GeSe", "fit": 1}, "method": "One abrupt interface between two stoichiometric slabs in vacuum, at 0 K, with the film strained to the substrate. Indices are on the axes of each space group's standard setting. Each crystal was relaxed beforehand in r²SCAN+rVV10 in VASP. The learned potential PET-MAD ranked its faces and endings, and with D3 chose the arrangement, and but for magnetic metals and some other magnets set the film's thinning and inner displacements and each slab's far face, which DFT holds as they are. r²SCAN+rVV10 in our DFT code (PAW, 480 eV, dipole correction) relaxed up to 6 Å on each side of the interface, and the same atoms of each slab alone, for up to three pairs of endings. The values are those of the pair with the highest work of separation less the cost of its two cuts, which is the potential's less what the bare slabs gain in DFT. Band edges are those of the unstrained bulk crystals in HSE06, plus any spin–orbit shift from r²SCAN in VASP, lined up by the atoms' potentials in each slab's middle, and followed to the interface along any field there.", "check_against_measurements": {"summary": "The valence offsets were compared with published measurements on 103 pairs, whatever face was measured, and the conduction offsets on 40, many of them derived from measured gaps. They were 0.91 and 0.93 eV off (root mean square). Half of the valence offsets were within 0.38 eV, but 19 missed by over 1 eV, and the worst by 3.9 eV. Sorted afterwards, those with a face that is said to be made neutral by a partly filled plane, or with a warning of a field, did no better than predicting no change, and those with a gap of over 6 eV were about 1.2 eV off. The work and the dipole are unchecked. About a fifth of the library was added after this comparison: most of its magnets, ordered alloys and semimetals, every crystal of over 24 atoms, and those with Pr, Nd or a noble gas.", "properties": {"valence offset": {"bar": "missed, with a mean error in a change of 0.92 eV, against a bar of 0.35 and 1.76 for predicting no change", "least_change_taken_as_resolved": "0.95 eV"}, "conduction offset": {"bar": "missed, with a mean error in a change of 0.70 eV, against a bar of 0.35 and 1.42 for predicting no change", "least_change_taken_as_resolved": "0.95 eV"}}}, "warnings": ["Si₃Ge is a small ordered cell, which stands for a crystal whose mixed atoms are usually disordered. Its gap and band edges may differ from a random one's by a few tenths of an eV.", "Nothing tests how far the two crystals would react in time, or whether this interface could be grown. Other faces, endings or oxygen contents can give very different values."], "caution": "Some of these results are doubtful; see the notes after them.", "substrate": {"formula": "Si3Ge", "space_group": "P-4m2", "lattice_lengths_A": [3.868, 3.868, 5.496], "face": "(112)", "cells_in_the_ending": 1, "outer_planes_before_relaxing": "Si₃Ge, Si₃Ge at 2.0 Å", "on_the_relaxed_bare_face": "each element's outermost atom lies at a depth of 0.0 Å for Ge and 0.3 Å for Si", "hse06_gap_eV": 0.82, "r2scan_rvv10_gap_without_spin_orbit_coupling_eV": 0.47, "spin_orbit_coupling_included": true, "bare_ionisation_energy_eV": 5.23, "bare_electron_affinity_eV": 4.41}, "film": {"formula": "GeSe", "space_group": "Pnma", "lattice_lengths_A": [10.904, 3.785, 4.571], "face": "(001)", "cells_in_the_ending": 1, "outer_planes_before_relaxing": "Ge, Se₂ at 1.8 Å, Ge at 2.3 Å", "on_the_relaxed_bare_face": "each element's outermost atom lies at a depth of 0.0 Å for Ge and 1.2 Å for Se", "note": "The lattice lengths are the unstrained crystal's, and the bare levels the strained film's.", "hse06_gap_eV": 1.33, "r2scan_rvv10_gap_without_spin_orbit_coupling_eV": 1.04, "spin_orbit_coupling_included": true, "bare_ionisation_energy_eV": 4.85, "bare_electron_affinity_eV": 3.51}, "fit": "2 cells of GeSe(001) on 2 of Si₃Ge(112), with [010] along [11-1], in 84.8 Å² and 184 atoms; the film is strained by +2.4% and +0.3% in the plane and −2.2% along its normal", "values": {"valence_offset_eV": -0.23, "conduction_offset_eV": 0.28, "work_of_separation_J_per_m2": 1.26, "shortest_distance_across_A": 2.34, "interface_dipole_eV": -0.61, "alignment": "straddling (type I), with the lower conduction edge in Si₃Ge and the higher valence edge in Si₃Ge"}, "standard_errors": {}, "definitions": {"valence_offset_eV": "The film's valence edge less the substrate's.", "conduction_offset_eV": "The film's conduction edge less the substrate's.", "work_of_separation_J_per_m2": "The energy to part the interface into two relaxed slabs, with the film still strained.", "shortest_distance_across_A": "The shortest distance between an atom of the substrate and one of the film.", "interface_dipole_eV": "How far joining raises the film's levels against the substrate's, from where a common vacuum level puts them."}, "search": ["the learned potential PET-MAD, with D3's dispersion, relaxed 32 placings, and has a work of separation of 1.23 J/m² for this one", "Si₃Ge ends, before relaxing and in one cell of its face, in Si₃Ge, Si₃Ge at 2.0 Å", "GeSe ends, before relaxing and in one cell of its face, in Ge, Se₂ at 1.8 Å, Ge at 2.3 Å", "Si₃Ge's indices are on its ordered cell's axes, and its (112) is the (110) face of its parent diamond structure", "the far face of Si₃Ge, away from the interface, is capped with hydrogen, which the count of atoms includes"], "other_endings": [], "bonding": "shortest distance across 2.34 Å (Se–Si, the film's atom first); contacts within 1.17 times their covalent radii and 0.7 Å of both atoms' shortest: Se–Si 2.4 per nm² at 2.34–2.35 Å, Ge–Si 3.5 per nm² at 2.49–2.51 Å, Ge–Ge 1.2 per nm² at 2.55 Å", "structure": {"cell_A": [[0.0, 7.754, 0.0], [-10.941, 0.0, 0.0], [0.0, 0.0, 60.48]], "symbols": "Si Ge Si Si Si Ge Si Si Si Ge Si Si Si Ge Si Si Si Ge Si Si Si Ge Si Si Si Ge Si Si Si Ge Si Si Si Ge Si Si Si Ge Si Si Si Ge Si Si Si Ge Si Si H H H H Si Ge Si Si Si Ge Si Si Si Ge Si Si Si Ge Si Si Si Ge Si Si Si Ge Si Si Si Ge Si Si Si Ge Si Si Si Ge Si Si Si Ge Si Si Si Ge Si Si Si Ge Si Si H H H H Ge Se Se Ge Ge Se Se Ge Ge Se Se Ge Ge Se Se Ge Ge Se Se Ge Ge Se Se Ge Ge Se Se Ge Ge Se Se Ge Ge Se Se Ge Ge Se Se Ge Ge Se Se Ge Ge Se Se Ge Ge Se Se Ge Ge Se Se Ge Ge Se Se Ge Ge Se Se Ge Ge Se Se Ge Ge Se Se Ge Ge Se Se Ge Ge Se Se Ge", "substrate_atoms": 104, "positions_from_the_learned_potential_A": [[-4.06, 3.8, 8.19], [-2.75, 5.78, 8.21], [-2.75, 1.87, 8.22], [-4.12, 7.72, 8.23], [-1.36, 1.85, 10.11], [-5.46, 3.82, 10.12], [-5.47, 7.69, 10.14], [-1.37, 5.77, 10.15], [-4.1, 7.66, 12.04], [-2.74, 1.87, 12.06], [-2.73, 5.75, 12.07], [-4.1, 3.84, 12.08], [-1.37, 5.72, 13.98], [-5.47, 7.68, 14.0], [-5.47, 3.8, 14.0], [-1.37, 1.89, 14.02], [-4.1, 3.79, 15.92], [-2.74, 5.75, 15.94], [-2.74, 1.88, 15.94], [-4.1, 7.71, 15.96], [-1.37, 1.86, 17.86], [-5.47, 3.82, 17.88], [-5.47, 7.7, 17.88], [-1.37, 5.78, 17.89], [-4.1, 7.69, 19.79], [-2.74, 1.89, 19.81], [-2.74, 5.77, 19.81], [-4.1, 3.85, 19.83], [-1.37, 5.76, 21.73], [-5.47, 7.72, 21.75], [-5.47, 3.84, 21.75], [-1.37, 1.92, 21.77], [-4.1, 3.83, 23.67], [-2.74, 5.79, 23.69], [-2.74, 1.91, 23.69], [-4.1, 7.75, 23.71], [-1.43, 1.88, 25.64], [-5.41, 3.84, 25.69], [-5.41, 7.72, 25.68], [-1.43, 5.8, 25.69], [-4.11, 7.7, 27.72], [-2.72, 1.9, 27.7], [-2.74, 5.77, 27.68], [-4.12, 3.86, 27.78], [-1.11, 5.75, 29.4], [-5.74, 7.7, 29.57], [-5.74, 3.85, 29.57], [-1.05, 1.92, 29.43], [-4.94, 3.8, 6.98], [-1.85, 5.8, 6.97], [-1.89, 1.84, 7.0], [-4.99, 7.72, 7.01], [-9.53, 3.8, 8.19], [-8.22, 5.78, 8.21], [-8.22, 1.87, 8.22], [-9.59, 7.72, 8.23], [-6.83, 1.85, 10.11], [-10.94, 3.82, 10.12], [-0.0, 7.69, 10.14], [-6.84, 5.77, 10.15], [-9.57, 7.66, 12.04], [-8.21, 1.87, 12.06], [-8.2, 5.75, 12.07], [-9.57, 3.84, 12.08], [-6.84, 5.72, 13.98], [0.0, 7.68, 14.0], [0.0, 3.8, 14.0], [-6.84, 1.89, 14.02], [-9.57, 3.79, 15.92], [-8.21, 5.75, 15.94], [-8.21, 1.88, 15.94], [-9.57, 7.71, 15.96], [-6.84, 1.86, 17.86], [0.0, 3.82, 17.88], [0.0, 7.7, 17.88], [-6.84, 5.78, 17.89], [-9.57, 7.69, 19.79], [-8.21, 1.89, 19.81], [-8.21, 5.77, 19.81], [-9.57, 3.85, 19.83], [-6.84, 5.76, 21.73], [0.0, 7.72, 21.75], [0.0, 3.84, 21.75], [-6.84, 1.92, 21.77], [-9.57, 3.83, 23.67], [-8.21, 5.79, 23.69], [-8.21, 1.91, 23.69], [-9.57, 7.75, 23.71], [-6.77, 1.88, 25.55], [-0.06, 3.84, 25.6], [-0.06, 7.72, 25.59], [-6.76, 5.81, 25.6], [-9.55, 7.69, 27.4], [-8.21, 1.9, 27.4], [-8.2, 5.78, 27.39], [-9.55, 3.87, 27.46], [-7.12, 5.75, 29.44], [-10.63, 7.68, 29.48], [-10.64, 3.86, 29.5], [-7.08, 1.93, 29.47], [-10.41, 3.8, 6.98], [-7.32, 5.8, 6.97], [-7.36, 1.84, 7.0], [-10.46, 7.72, 7.01], [-2.59, 1.89, 53.51], [-1.57, 3.83, 52.17], [-4.8, 1.89, 52.26], [-9.96, 3.83, 51.74], [-4.46, 3.83, 50.59], [-10.21, 1.9, 50.08], [-6.93, 3.83, 50.01], [-1.79, 1.9, 49.45], [-7.17, 1.9, 48.32], [-1.48, 3.83, 47.78], [-4.7, 1.9, 47.71], [-9.93, 3.83, 47.24], [-4.46, 3.83, 46.01], [-10.16, 1.9, 45.55], [-6.95, 3.85, 45.47], [-1.71, 1.9, 45.0], [-7.19, 1.92, 43.77], [-1.48, 3.83, 43.31], [-4.7, 1.9, 43.24], [-9.93, 3.83, 42.77], [-4.46, 3.83, 41.54], [-10.16, 1.9, 41.08], [-6.95, 3.85, 41.0], [-1.71, 1.9, 40.53], [-7.19, 1.92, 39.3], [-1.48, 3.83, 38.84], [-4.7, 1.9, 38.77], [-9.93, 3.83, 38.3], [-4.46, 3.83, 37.07], [-10.16, 1.9, 36.61], [-6.92, 3.84, 36.48], [-1.74, 1.9, 36.2], [-7.49, 1.9, 34.89], [-1.97, 3.84, 34.56], [-5.03, 1.92, 33.5], [-0.65, 3.84, 32.39], [-5.7, 3.85, 32.09], [-2.15, 1.91, 31.48], [-8.08, 3.85, 32.55], [-9.01, 1.94, 31.05], [-2.59, 5.77, 53.51], [-1.57, 7.71, 52.17], [-4.8, 5.76, 52.26], [-9.96, 7.71, 51.74], [-4.46, 7.7, 50.59], [-10.21, 5.78, 50.08], [-6.93, 7.71, 50.01], [-1.79, 5.78, 49.45], [-7.17, 5.77, 48.32], [-1.48, 7.71, 47.78], [-4.7, 5.77, 47.71], [-9.93, 7.71, 47.24], [-4.46, 7.71, 46.01], [-10.16, 5.77, 45.55], [-6.95, 7.72, 45.47], [-1.71, 5.78, 45.0], [-7.19, 5.79, 43.77], [-1.48, 7.71, 43.31], [-4.7, 5.77, 43.24], [-9.93, 7.71, 42.77], [-4.46, 7.71, 41.54], [-10.16, 5.77, 41.08], [-6.95, 7.72, 41.0], [-1.71, 5.78, 40.53], [-7.19, 5.79, 39.3], [-1.48, 7.71, 38.84], [-4.7, 5.77, 38.77], [-9.93, 7.71, 38.3], [-4.46, 7.71, 37.07], [-10.16, 5.77, 36.61], [-6.92, 7.72, 36.48], [-1.74, 5.78, 36.2], [-7.49, 5.78, 34.9], [-1.98, 7.72, 34.56], [-5.03, 5.77, 33.52], [-0.66, 7.71, 32.4], [-5.71, 7.71, 32.12], [-2.18, 5.77, 31.48], [-8.09, 7.71, 32.54], [-9.06, 5.74, 31.0]], "relaxed_positions_A": [[-4.06, 3.8, 8.19], [-2.75, 5.78, 8.21], [-2.75, 1.87, 8.22], [-4.12, 7.72, 8.23], [-1.36, 1.85, 10.11], [-5.46, 3.82, 10.12], [-5.47, 7.69, 10.14], [-1.37, 5.77, 10.15], [-4.1, 7.66, 12.04], [-2.74, 1.87, 12.06], [-2.73, 5.75, 12.07], [-4.1, 3.84, 12.08], [-1.37, 5.72, 13.98], [-5.47, 7.68, 14.0], [-5.47, 3.8, 14.0], [-1.37, 1.89, 14.02], [-4.1, 3.79, 15.92], [-2.74, 5.75, 15.94], [-2.74, 1.88, 15.94], [-4.1, 7.71, 15.96], [-1.37, 1.86, 17.86], [-5.47, 3.82, 17.88], [-5.47, 7.7, 17.88], [-1.37, 5.78, 17.89], [-4.1, 7.69, 19.79], [-2.74, 1.89, 19.81], [-2.74, 5.77, 19.81], [-4.1, 3.85, 19.83], [-1.37, 5.76, 21.73], [-5.47, 7.72, 21.75], [-5.47, 3.84, 21.75], [-1.37, 1.92, 21.77], [-4.1, 3.83, 23.67], [-2.74, 5.79, 23.69], [-2.74, 1.91, 23.69], [-4.1, 7.75, 23.71], [-1.43, 1.89, 25.65], [-5.41, 3.84, 25.69], [-5.42, 7.73, 25.69], [-1.42, 5.8, 25.68], [-4.11, 7.71, 27.73], [-2.72, 1.91, 27.71], [-2.74, 5.78, 27.68], [-4.12, 3.87, 27.78], [-1.11, 5.78, 29.38], [-5.76, 7.7, 29.55], [-5.76, 3.85, 29.57], [-1.04, 1.93, 29.42], [-4.94, 3.8, 6.98], [-1.85, 5.8, 6.97], [-1.89, 1.84, 7.0], [-4.99, 7.72, 7.01], [-9.53, 3.8, 8.19], [-8.22, 5.78, 8.21], [-8.22, 1.87, 8.22], [-9.59, 7.72, 8.23], [-6.83, 1.85, 10.11], [-10.94, 3.82, 10.12], [-0.0, 7.69, 10.14], [-6.84, 5.77, 10.15], [-9.57, 7.66, 12.04], [-8.21, 1.87, 12.06], [-8.2, 5.75, 12.07], [-9.57, 3.84, 12.08], [-6.84, 5.72, 13.98], [0.0, 7.68, 14.0], [0.0, 3.8, 14.0], [-6.84, 1.89, 14.02], [-9.57, 3.79, 15.92], [-8.21, 5.75, 15.94], [-8.21, 1.88, 15.94], [-9.57, 7.71, 15.96], [-6.84, 1.86, 17.86], [0.0, 3.82, 17.88], [0.0, 7.7, 17.88], [-6.84, 5.78, 17.89], [-9.57, 7.69, 19.79], [-8.21, 1.89, 19.81], [-8.21, 5.77, 19.81], [-9.57, 3.85, 19.83], [-6.84, 5.76, 21.73], [0.0, 7.72, 21.75], [0.0, 3.84, 21.75], [-6.84, 1.92, 21.77], [-9.57, 3.83, 23.67], [-8.21, 5.79, 23.69], [-8.21, 1.91, 23.69], [-9.57, 7.75, 23.71], [-6.78, 1.89, 25.57], [-0.06, 3.84, 25.59], [-0.06, 7.73, 25.59], [-6.77, 5.8, 25.61], [-9.56, 7.7, 27.42], [-8.23, 1.91, 27.41], [-8.22, 5.79, 27.4], [-9.56, 3.87, 27.47], [-7.17, 5.74, 29.5], [-10.61, 7.71, 29.53], [-10.63, 3.88, 29.53], [-7.12, 1.93, 29.52], [-10.41, 3.8, 6.98], [-7.32, 5.8, 6.97], [-7.36, 1.84, 7.0], [-10.46, 7.72, 7.01], [-2.57, 1.9, 53.48], [-1.55, 3.84, 52.13], [-4.78, 1.9, 52.23], [-9.94, 3.85, 51.7], [-4.44, 3.84, 50.55], [-10.19, 1.91, 50.05], [-6.92, 3.85, 49.97], [-1.77, 1.91, 49.42], [-7.16, 1.91, 48.29], [-1.46, 3.85, 47.75], [-4.68, 1.91, 47.67], [-9.91, 3.84, 47.21], [-4.44, 3.84, 45.98], [-10.14, 1.91, 45.51], [-6.93, 3.86, 45.43], [-1.7, 1.92, 44.97], [-7.17, 1.93, 43.74], [-1.46, 3.85, 43.28], [-4.68, 1.91, 43.2], [-9.91, 3.84, 42.74], [-4.44, 3.84, 41.51], [-10.14, 1.91, 41.04], [-6.93, 3.86, 40.96], [-1.7, 1.92, 40.5], [-7.17, 1.93, 39.27], [-1.46, 3.85, 38.81], [-4.68, 1.91, 38.73], [-9.91, 3.84, 38.27], [-4.44, 3.84, 37.04], [-10.14, 1.91, 36.57], [-6.88, 3.85, 36.45], [-1.73, 1.91, 36.2], [-7.41, 1.9, 34.8], [-1.95, 3.85, 34.55], [-4.99, 1.92, 33.5], [-0.61, 3.85, 32.4], [-5.72, 3.85, 32.07], [-2.13, 1.9, 31.49], [-8.06, 3.84, 32.59], [-9.05, 1.89, 31.08], [-2.57, 5.78, 53.48], [-1.55, 7.72, 52.13], [-4.78, 5.78, 52.23], [-9.94, 7.72, 51.7], [-4.44, 7.72, 50.55], [-10.19, 5.79, 50.05], [-6.92, 7.72, 49.97], [-1.77, 5.79, 49.42], [-7.16, 5.79, 48.29], [-1.46, 7.72, 47.75], [-4.68, 5.79, 47.67], [-9.91, 7.72, 47.21], [-4.44, 7.72, 45.98], [-10.14, 5.78, 45.51], [-6.93, 7.73, 45.43], [-1.7, 5.79, 44.97], [-7.17, 5.81, 43.74], [-1.46, 7.72, 43.28], [-4.68, 5.79, 43.2], [-9.91, 7.72, 42.74], [-4.44, 7.72, 41.51], [-10.14, 5.78, 41.04], [-6.93, 7.73, 40.96], [-1.7, 5.79, 40.5], [-7.17, 5.81, 39.27], [-1.46, 7.72, 38.81], [-4.68, 5.79, 38.73], [-9.91, 7.72, 38.27], [-4.44, 7.72, 37.04], [-10.14, 5.78, 36.57], [-6.87, 7.72, 36.44], [-1.73, 5.78, 36.2], [-7.42, 5.78, 34.82], [-1.97, 7.72, 34.56], [-5.0, 5.78, 33.52], [-0.61, 7.71, 32.42], [-5.72, 7.72, 32.1], [-2.15, 5.78, 31.49], [-8.06, 7.72, 32.59], [-9.13, 5.7, 31.03]], "largest_force_eV_per_A": 0.048}, "notes_on_the_results": {"warnings": ["Alone, the slab of Si₃Ge has states deep in its gap, as a face that isn't fully reconstructed does. Its bare levels, the dipole and the work may therefore be far from a real surface's, and so may the line-up where the crystals hardly bond.", "The joined cell has rearranged, moving an atom of Se in GeSe by 3.0 Å, and another search could end elsewhere.", "The calculated cell of GeSe differs in shape from its measured one by over 5%, so the fit and the strains may not be the real crystal's."]}, "run_times": ["structure search with the learned potential PET-MAD and D3 (184 atoms): 604 s on 16 vCPUs (AMD EPYC).", "r²SCAN+rVV10 potentials and edges of a bulk crystal in our DFT code, 2 runs (4 to 8 atoms): 4 to 7 s each on 16 vCPUs (AMD EPYC).", "HSE06 band edges of a bulk crystal in our DFT code, 2 runs (4 to 8 atoms): 7 to 10 s each on 16 vCPUs (AMD EPYC).", "r²SCAN+rVV10 relaxation of a slab in our DFT code, 3 runs (80 to 184 atoms): 75 to 520 s each on 16 vCPUs (AMD EPYC, Intel Xeon).", "r²SCAN+rVV10 single point of a slab in our DFT code, 3 runs (80 to 184 atoms): 60 to 287 s each on 16 vCPUs (AMD EPYC, Intel Xeon)."]}